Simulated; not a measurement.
{"material": "amorphous Zn₀.₉Al₀.₁O₁.₀₅ on GaN", "family": "amorphous insulators on GaN and silicon carbide", "design": {"channel": "GaN", "host": "Zn", "guest": "Al", "share": 0.1, "nitrogen": 0}, "what": "one periodic stack of amorphous Zn₀.₉Al₀.₁O₁.₀₅ and GaN(0001), with two interfaces", "formula": "Al8Ga120Zn67H18N120O88", "method": "Quenched from the melt with the learned potential PET-MAD, and partly relaxed in r²SCAN with the channel's inner planes held. The barriers use this stack's line-up, HSE06 edges for the channel, and dielectric-dependent PBE0 edges for the vibrating glass. The channel is two mirrored halves, whose backs are capped with hydrogen and face each other across a gap.", "check_against_measurements": {"summary": "Barriers for holes were compared with 18 photoemission values from three groups, mostly of simple oxides on GaN. A change of insulator within one group's values was 0.63 eV off, against 1.03 eV for predicting no change, but among the metal oxides alone it was hardly better than predicting no change. Barriers for electrons failed the same check (1.6 eV off, no better than no change), and oxynitrides, the interface's own dipole and the other properties are unchecked.", "properties": {"barrier for holes": {"bar": "missed, with an error in a change of 0.63 eV, where 0.5 was allowed and predicting no change gives 1.03", "least_change_taken_as_resolved": "0.65 eV"}}, "failed": {"barrier for electrons": "an error in a change of 1.63 eV, against a bar of 0.50 and 1.60 for predicting no change"}}, "known_limit": "Against 12 measured cases on GaN and SiC, ten of this method's conduction edges were within about 0.8 eV, as often high as low. MgO's was about 3 eV too low, and that of an oxide of Al and Ti 1.5 eV too high. So a change in the barrier for electrons between insulators was no better than predicting none.", "caveats": ["By our own rule, a cell is partly crystallised if its cations' strongest Bragg peak is over half a perfect crystal's. Glassy ones have 0.15 to 0.4 of it, and some lie between.", "The hybrid's gaps of these glasses can miss those of real films by about 2 eV either way. Silica's is 9.9 eV against a measured 8.9 (Afanas'ev and Stesmans, 2000), and MgO's barriers on GaN are 2.3 eV for holes and 0.1 for electrons, against a measured 1.2 and 2.8 (Supardan and colleagues, 2019)."], "against_photoemission": "This very pair wasn't compared. In the check's ZnO on GaN, the barrier for holes is 0.71 eV below one group's measured value. This design may miss by another amount.", "quench_ps": 14.7, "partly_crystallised": false, "strongest_bragg_peak_of_the_cations": 0.254, "barriers_ev": {"electrons": -0.775, "holes": 0.963}, "r2scan_gap_at_one_k_point_ev": 1.939, "largest_force_left_ev_angstrom": 0.091, "structure_from_learned_potential": {"lattice_angstrom": [[9.567, 5.524, 0.0], [-9.567, 5.524, 0.0], [0.0, 0.0, 51.249]], "sites_fractional": [["Ga", 0.999, 0.4988, 0.5464], ["Ga", 0.1663, 0.8351, 0.5468], ["Ga", 0.004, 0.0054, 0.548], ["Ga", 0.174, 0.3379, 0.5487], ["Ga", 0.3341, 0.6686, 0.5463], ["Ga", 0.3359, 0.1702, 0.5486], ["Ga", 0.5017, 0.5065, 0.5468], ["Ga", 0.6661, 0.8351, 0.547], ["Ga", 0.5009, 0.9992, 0.5478], ["Ga", 0.6689, 0.334, 0.5478], ["Ga", 0.8341, 0.6702, 0.5468], ["Ga", 0.8353, 0.1675, 0.5464], ["N", 0.1666, 0.6677, 0.5348], ["N", 0.3351, 0.0032, 0.5355], ["N", 0.17, 0.1702, 0.5354], ["N", 0.3348, 0.5022, 0.5344], ["N", 0.5007, 0.8345, 0.5342], ["N", 0.5022, 0.3377, 0.5358], ["N", 0.6684, 0.67, 0.5346], ["N", 0.8347, 0.9993, 0.535], ["N", 0.6672, 0.1673, 0.535], ["N", 0.8331, 0.5023, 0.5348], ["N", 0.0001, 0.8371, 0.535], ["N", 0.0049, 0.3341, 0.535], ["Ga", 0.1667, 0.6668, 0.4967], ["Ga", 0.3339, 0.0008, 0.4972], ["Ga", 0.1673, 0.1673, 0.4972], ["Ga", 0.3331, 0.4997, 0.4966], ["Ga", 0.5002, 0.8337, 0.4965], ["Ga", 0.5002, 0.3337, 0.4973], ["Ga", 0.6668, 0.6671, 0.4966], ["Ga", 0.8337, 0.9996, 0.4969], ["Ga", 0.6665, 0.1666, 0.4969], ["Ga", 0.833, 0.5001, 0.4968], ["Ga", 1.0, 0.8341, 0.4969], ["Ga", 0.0012, 0.3334, 0.4969], ["N", 0.0, 0.5, 0.4843], ["N", 0.1667, 0.8333, 0.4843], ["N", 0.0, 0.0, 0.4843], ["N", 0.1667, 0.3333, 0.4843], ["N", 0.3333, 0.6667, 0.4843], ["N", 0.3333, 0.1667, 0.4843], ["N", 0.5, 0.5, 0.4843], ["N", 0.6667, 0.8333, 0.4843], ["N", 0.5, 0.0, 0.4843], ["N", 0.6667, 0.3333, 0.4843], ["N", 0.8333, 0.6667, 0.4843], ["N", 0.8333, 0.1667, 0.4843], ["Ga", 0.0, 0.5, 0.4461], ["Ga", 0.1667, 0.8333, 0.4461], ["Ga", 0.0, 0.0, 0.4461], ["Ga", 0.1667, 0.3333, 0.4461], ["Ga", 0.3333, 0.6667, 0.4461], ["Ga", 0.3333, 0.1667, 0.4461], ["Ga", 0.5, 0.5, 0.4461], ["Ga", 0.6667, 0.8333, 0.4461], ["Ga", 0.5, 0.0, 0.4461], ["Ga", 0.6667, 0.3333, 0.4461], ["Ga", 0.8333, 0.6667, 0.4461], ["Ga", 0.8333, 0.1667, 0.4461], ["N", 0.1667, 0.6667, 0.4336], ["N", 0.3333, 1.0, 0.4336], ["N", 0.1667, 0.1667, 0.4336], ["N", 0.3333, 0.5, 0.4336], ["N", 0.5, 0.8333, 0.4336], ["N", 0.5, 0.3333, 0.4336], ["N", 0.6667, 0.6667, 0.4336], ["N", 0.8333, 1.0, 0.4336], ["N", 0.6667, 0.1667, 0.4336], ["N", 0.8333, 0.5, 0.4336], ["N", 0.0, 0.8333, 0.4336], ["N", 1.0, 0.3333, 0.4336], ["Ga", 0.1667, 0.6667, 0.3954], ["Ga", 0.3333, 1.0, 0.3954], ["Ga", 0.1667, 0.1667, 0.3954], ["Ga", 0.3333, 0.5, 0.3954], ["Ga", 0.5, 0.8333, 0.3954], ["Ga", 0.5, 0.3333, 0.3954], ["Ga", 0.6667, 0.6667, 0.3954], ["Ga", 0.8333, 1.0, 0.3954], ["Ga", 0.6667, 0.1667, 0.3954], ["Ga", 0.8333, 0.5, 0.3954], ["Ga", 0.0, 0.8333, 0.3954], ["Ga", 1.0, 0.3333, 0.3954], ["N", 0.0, 0.5, 0.383], ["N", 0.1667, 0.8333, 0.383], ["N", 0.0, 0.0, 0.383], ["N", 0.1667, 0.3333, 0.383], ["N", 0.3333, 0.6667, 0.383], ["N", 0.3333, 0.1667, 0.383], ["N", 0.5, 0.5, 0.383], ["N", 0.6667, 0.8333, 0.383], ["N", 0.5, 0.0, 0.383], ["N", 0.6667, 0.3333, 0.383], ["N", 0.8333, 0.6667, 0.383], ["N", 0.8333, 0.1667, 0.383], ["Ga", 0.0, 0.5, 0.3448], ["Ga", 0.1667, 0.8333, 0.3448], ["Ga", 0.0, 0.0, 0.3448], ["Ga", 0.1667, 0.3333, 0.3448], ["Ga", 0.3333, 0.6667, 0.3448], ["Ga", 0.3333, 0.1667, 0.3448], ["Ga", 0.5, 0.5, 0.3448], ["Ga", 0.6667, 0.8333, 0.3448], ["Ga", 0.5, 0.0, 0.3448], ["Ga", 0.6667, 0.3333, 0.3448], ["Ga", 0.8333, 0.6667, 0.3448], ["Ga", 0.8333, 0.1667, 0.3448], ["N", 0.1667, 0.6667, 0.3323], ["N", 0.3333, 1.0, 0.3323], ["N", 0.1667, 0.1667, 0.3323], ["N", 0.3333, 0.5, 0.3323], ["N", 0.5, 0.8333, 0.3323], ["N", 0.5, 0.3333, 0.3323], ["N", 0.6667, 0.6667, 0.3323], ["N", 0.8333, 1.0, 0.3323], ["N", 0.6667, 0.1667, 0.3323], ["N", 0.8333, 0.5, 0.3323], ["N", 0.0, 0.8333, 0.3323], ["N", 1.0, 0.3333, 0.3323], ["H", 0.3333, 1.0, 0.3124], ["H", 0.1667, 0.1667, 0.3124], ["H", 0.3333, 0.5, 0.3124], ["H", 0.5, 0.8333, 0.3124], ["H", 0.6667, 0.6667, 0.3124], ["H", 0.6667, 0.1667, 0.3124], ["H", 0.8333, 0.5, 0.3124], ["H", 0.0, 0.8333, 0.3124], ["H", 1.0, 0.3333, 0.3124], ["Ga", 0.0025, 0.504, 0.0005], ["Ga", 0.1667, 0.8332, 0.9993], ["Ga", 0.0017, 0.0001, 0.0007], ["Ga", 0.1637, 0.3356, 0.9981], ["Ga", 0.3377, 0.6696, 0.0003], ["Ga", 0.3355, 0.1688, 0.9999], ["Ga", 0.4965, 0.4978, 0.9987], ["Ga", 0.6686, 0.8344, 0.0008], ["Ga", 0.5003, 1.0, 0.0002], ["Ga", 0.6683, 0.3347, 0.0007], ["Ga", 0.833, 0.6675, 0.999], ["Ga", 0.8338, 0.1661, 0.0021], ["N", 0.1702, 0.669, 0.0124], ["N", 0.3334, 0.0007, 0.0122], ["N", 0.1682, 0.1705, 0.0116], ["N", 0.3319, 0.4995, 0.012], ["N", 0.5029, 0.8355, 0.013], ["N", 0.5012, 0.3341, 0.0126], ["N", 0.6644, 0.6653, 0.0116], ["N", 0.8348, 0.999, 0.0134], ["N", 0.666, 0.1667, 0.0129], ["N", 0.8345, 0.5016, 0.0126], ["N", 0.9992, 0.8325, 0.0126], ["N", 0.0006, 0.3359, 0.0127], ["Ga", 0.1674, 0.6673, 0.0505], ["Ga", 0.3332, 1.0, 0.0503], ["Ga", 0.1671, 0.1678, 0.0501], ["Ga", 0.3332, 0.4996, 0.0501], ["Ga", 0.5004, 0.8336, 0.0508], ["Ga", 0.5001, 0.3336, 0.0505], ["Ga", 0.6663, 0.666, 0.0501], ["Ga", 0.8336, 0.9995, 0.0511], ["Ga", 0.6662, 0.1666, 0.0508], ["Ga", 0.8336, 0.5004, 0.0506], ["Ga", 0.9998, 0.8329, 0.0505], ["Ga", 0.0011, 0.3342, 0.0506], ["N", 0.0, 0.5, 0.0632], ["N", 0.1667, 0.8333, 0.0632], ["N", 0.0, 0.0, 0.0632], ["N", 0.1667, 0.3333, 0.0632], ["N", 0.3333, 0.6667, 0.0632], ["N", 0.3333, 0.1667, 0.0632], ["N", 0.5, 0.5, 0.0632], ["N", 0.6667, 0.8333, 0.0632], ["N", 0.5, 0.0, 0.0632], ["N", 0.6667, 0.3333, 0.0632], ["N", 0.8333, 0.6667, 0.0632], ["N", 0.8333, 0.1667, 0.0632], ["Ga", 0.0, 0.5, 0.1014], ["Ga", 0.1667, 0.8333, 0.1014], ["Ga", 0.0, 0.0, 0.1014], ["Ga", 0.1667, 0.3333, 0.1014], ["Ga", 0.3333, 0.6667, 0.1014], ["Ga", 0.3333, 0.1667, 0.1014], ["Ga", 0.5, 0.5, 0.1014], ["Ga", 0.6667, 0.8333, 0.1014], ["Ga", 0.5, 0.0, 0.1014], ["Ga", 0.6667, 0.3333, 0.1014], ["Ga", 0.8333, 0.6667, 0.1014], ["Ga", 0.8333, 0.1667, 0.1014], ["N", 0.1667, 0.6667, 0.1138], ["N", 0.3333, 1.0, 0.1138], ["N", 0.1667, 0.1667, 0.1138], ["N", 0.3333, 0.5, 0.1138], ["N", 0.5, 0.8333, 0.1138], ["N", 0.5, 0.3333, 0.1138], ["N", 0.6667, 0.6667, 0.1138], ["N", 0.8333, 1.0, 0.1138], ["N", 0.6667, 0.1667, 0.1138], ["N", 0.8333, 0.5, 0.1138], ["N", 0.0, 0.8333, 0.1138], ["N", 1.0, 0.3333, 0.1138], ["Ga", 0.1667, 0.6667, 0.152], ["Ga", 0.3333, 1.0, 0.152], ["Ga", 0.1667, 0.1667, 0.152], ["Ga", 0.3333, 0.5, 0.152], ["Ga", 0.5, 0.8333, 0.152], ["Ga", 0.5, 0.3333, 0.152], ["Ga", 0.6667, 0.6667, 0.152], ["Ga", 0.8333, 1.0, 0.152], ["Ga", 0.6667, 0.1667, 0.152], ["Ga", 0.8333, 0.5, 0.152], ["Ga", 0.0, 0.8333, 0.152], ["Ga", 1.0, 0.3333, 0.152], ["N", 0.0, 0.5, 0.1645], ["N", 0.1667, 0.8333, 0.1645], ["N", 0.0, 0.0, 0.1645], ["N", 0.1667, 0.3333, 0.1645], ["N", 0.3333, 0.6667, 0.1645], ["N", 0.3333, 0.1667, 0.1645], ["N", 0.5, 0.5, 0.1645], ["N", 0.6667, 0.8333, 0.1645], ["N", 0.5, 0.0, 0.1645], ["N", 0.6667, 0.3333, 0.1645], ["N", 0.8333, 0.6667, 0.1645], ["N", 0.8333, 0.1667, 0.1645], ["Ga", 0.0, 0.5, 0.2027], ["Ga", 0.1667, 0.8333, 0.2027], ["Ga", 0.0, 0.0, 0.2027], ["Ga", 0.1667, 0.3333, 0.2027], ["Ga", 0.3333, 0.6667, 0.2027], ["Ga", 0.3333, 0.1667, 0.2027], ["Ga", 0.5, 0.5, 0.2027], ["Ga", 0.6667, 0.8333, 0.2027], ["Ga", 0.5, 0.0, 0.2027], ["Ga", 0.6667, 0.3333, 0.2027], ["Ga", 0.8333, 0.6667, 0.2027], ["Ga", 0.8333, 0.1667, 0.2027], ["N", 0.1667, 0.6667, 0.2152], ["N", 0.3333, 1.0, 0.2152], ["N", 0.1667, 0.1667, 0.2152], ["N", 0.3333, 0.5, 0.2152], ["N", 0.5, 0.8333, 0.2152], ["N", 0.5, 0.3333, 0.2152], ["N", 0.6667, 0.6667, 0.2152], ["N", 0.8333, 1.0, 0.2152], ["N", 0.6667, 0.1667, 0.2152], ["N", 0.8333, 0.5, 0.2152], ["N", 0.0, 0.8333, 0.2152], ["N", 1.0, 0.3333, 0.2152], ["H", 0.3333, 1.0, 0.2351], ["H", 0.1667, 0.1667, 0.2351], ["H", 0.3333, 0.5, 0.2351], ["H", 0.5, 0.8333, 0.2351], ["H", 0.6667, 0.6667, 0.2351], ["H", 0.6667, 0.1667, 0.2351], ["H", 0.8333, 0.5, 0.2351], ["H", 0.0, 0.8333, 0.2351], ["H", 1.0, 0.3333, 0.2351], ["O", 0.3085, 0.0662, 0.8063], ["O", 0.0078, 0.5103, 0.9639], ["Zn", 0.3916, 0.3636, 0.7313], ["O", 0.761, 0.7969, 0.8802], ["O", 0.677, 0.5937, 0.8366], ["O", 0.0822, 0.3675, 0.837], ["Zn", 0.8367, 0.6061, 0.8183], ["O", 0.2465, 0.035, 0.6905], ["O", 0.3789, 0.8954, 0.7735], ["O", 0.5078, 0.5345, 0.5836], ["O", 0.0065, 0.3271, 0.6229], ["Zn", 0.8037, 0.6655, 0.8982], ["Zn", 0.1583, 0.9978, 0.9494], ["O", 0.1935, 0.585, 0.912], ["O", 0.9273, 0.3294, 0.9198], ["Al", 0.842, 0.0101, 0.9531], ["Zn", 0.0997, 0.3125, 0.8025], ["Al", 0.7074, 0.6335, 0.7597], ["Zn", 0.3867, 0.353, 0.602], ["Zn", 0.8754, 0.5616, 0.7112], ["Zn", 0.8359, 0.0752, 0.6954], ["O", 0.7947, 0.9336, 0.6279], ["Zn", 0.1441, 0.122, 0.699], ["Zn", 0.9924, 0.6712, 0.9484], ["O", 0.9867, 0.4883, 0.5822], ["Zn", 0.6718, 0.1125, 0.6581], ["Zn", 0.7821, 0.2204, 0.8957], ["Zn", 0.7111, 0.2801, 0.7017], ["O", 0.4875, 0.4748, 0.963], ["Zn", 0.8414, 0.3258, 0.9525], ["Zn", 0.5002, 0.1554, 0.9491], ["O", 0.2706, 0.5938, 0.734], ["Zn", 0.8278, 0.8489, 0.8052], ["O", 0.3368, 0.1656, 0.9632], ["O", 0.2154, 0.2634, 0.9142], ["O", 0.9557, 0.9941, 0.6868], ["O", 0.2419, 0.8118, 0.8243], ["Al", 0.7004, 0.0391, 0.8138], ["O", 0.6563, 0.4988, 0.9112], ["O", 0.7738, 0.5575, 0.7809], ["Zn", 0.6194, 0.1587, 0.8499], ["O", 0.4452, 0.5163, 0.7077], ["O", 0.1602, 0.2183, 0.7792], ["Zn", 0.6205, 0.5557, 0.695], ["O", 0.6754, 0.156, 0.6231], ["O", 0.3438, 0.6664, 0.5824], ["O", 0.5213, 0.9904, 0.8236], ["Zn", 0.8702, 0.7992, 0.6994], ["Zn", 0.6407, 0.7996, 0.6527], ["O", 0.4237, 0.6723, 0.8581], ["O", 0.6217, 0.1332, 0.7304], ["O", 0.5494, 0.414, 0.6272], ["O", 0.4737, 0.702, 0.6311], ["Al", 0.5094, 0.8421, 0.9516], ["Zn", 0.5948, 0.3351, 0.8931], ["O", 0.989, 0.3263, 0.771], ["Zn", 0.1918, 0.1158, 0.8931], ["O", 0.5821, 0.1833, 0.9144], ["O", 0.8805, 0.1049, 0.7323], ["Zn", 0.4713, 0.6582, 0.7351], ["O", 0.9905, 0.0023, 0.9645], ["O", 0.6748, 0.8669, 0.9639], ["O", 0.1151, 0.01, 0.8628], ["Zn", 0.9225, 0.891, 0.8589], ["O", 0.5231, 0.1074, 0.6827], ["Zn", 0.5513, 0.99, 0.7573], ["Zn", 0.7112, 0.9279, 0.8975], ["O", 0.8404, 0.1603, 0.582], ["O", 0.4995, 0.9836, 0.5836], ["Al", 0.3693, 0.9484, 0.8042], ["O", 0.0145, 0.0199, 0.5848], ["Zn", 0.8126, 0.2288, 0.7501], ["Zn", 0.3661, 0.0279, 0.6589], ["O", 0.7174, 0.0534, 0.7797], ["Zn", 0.4247, 0.1051, 0.7179], ["Zn", 0.9926, 0.6527, 0.5986], ["O", 0.5233, 0.8422, 0.917], ["O", 0.7351, 0.7049, 0.6692], ["O", 0.0321, 0.8748, 0.6295], ["O", 0.3773, 0.4104, 0.8232], ["O", 0.153, 0.8289, 0.5825], ["O", 0.5397, 0.2691, 0.8589], ["Zn", 0.2421, 0.4743, 0.7027], ["Zn", 0.5271, 0.4045, 0.8389], ["O", 0.9557, 0.8211, 0.8251], ["O", 0.3638, 0.6895, 0.9643], ["O", 0.6512, 0.8239, 0.5837], ["Zn", 0.0678, 0.7272, 0.6449], ["Zn", 0.7609, 0.9417, 0.7521], ["O", 0.6581, 0.0511, 0.8773], ["O", 0.6543, 0.9449, 0.6771], ["Zn", 0.3894, 0.8244, 0.8476], ["Al", 0.4947, 0.6798, 0.5974], ["O", 0.8419, 0.159, 0.9664], ["Zn", 0.4079, 0.5032, 0.7911], ["Zn", 0.6777, 0.5017, 0.599], ["Zn", 0.0026, 0.3638, 0.6588], ["O", 0.1967, 0.3496, 0.5854], ["O", 0.8682, 0.0439, 0.9197], ["O", 0.7777, 0.8062, 0.7708], ["Zn", 0.3655, 0.6975, 0.8955], ["O", 0.1674, 0.3559, 0.9617], ["Zn", 0.5309, 0.9426, 0.7044], ["Zn", 0.0147, 0.1896, 0.5991], ["Zn", 0.2926, 0.1594, 0.7773], ["O", 0.0174, 0.7467, 0.7017], ["O", 0.0937, 0.6456, 0.7689], ["O", 0.6723, 0.3277, 0.964], ["O", 0.7127, 0.4463, 0.6868], ["Al", 0.195, 0.854, 0.6957], ["O", 0.9489, 0.518, 0.8209], ["O", 0.382, 0.202, 0.7441], ["O", 0.729, 0.9076, 0.8277], ["Zn", 0.1794, 0.9985, 0.6033], ["Zn", 0.685, 0.0064, 0.6022], ["Zn", 0.3211, 0.8395, 0.6012], ["Zn", 0.0072, 0.5061, 0.8982], ["Zn", 0.6579, 0.497, 0.9488], ["Zn", 0.7169, 0.5086, 0.6504], ["O", 0.3292, 0.8857, 0.7182], ["Zn", 0.1648, 0.8247, 0.8997], ["Zn", 0.8549, 0.8483, 0.6008], ["O", 0.3465, 0.0148, 0.623], ["O", 0.3305, 0.8539, 0.8815], ["O", 0.8498, 0.4094, 0.7325], ["Zn", 0.2544, 0.7628, 0.7476], ["O", 0.5777, 0.8541, 0.7339], ["O", 0.1862, 0.2844, 0.7178], ["O", 0.876, 0.3881, 0.8716], ["Zn", 0.0423, 0.2446, 0.9244], ["Zn", 0.1905, 0.536, 0.9482], ["O", 0.8236, 0.6526, 0.9633], ["Zn", 0.3215, 0.3298, 0.9465], ["O", 0.8909, 0.5644, 0.6325], ["Zn", 0.899, 0.5119, 0.765], ["Zn", 0.8355, 0.3178, 0.6035], ["Zn", 0.2955, 0.665, 0.6499], ["O", 0.1833, 0.6692, 0.6207], ["Zn", 0.1338, 0.634, 0.8063], ["Zn", 0.5138, 0.156, 0.6034], ["O", 0.2409, 0.8067, 0.6663], ["Zn", 0.2819, 0.5007, 0.839], ["O", 0.7853, 0.2078, 0.8281], ["O", 0.6704, 0.332, 0.584], ["O", 0.5003, 0.9889, 0.9637], ["O", 0.1815, 0.5017, 0.6707], ["Zn", 0.1509, 0.4973, 0.6015], ["Zn", 0.9312, 0.9291, 0.6513], ["Al", 0.9239, 0.3722, 0.8395], ["O", 0.3412, 0.1776, 0.585], ["O", 0.1495, 0.8308, 0.9639], ["O", 0.9799, 0.6739, 0.9081], ["O", 0.8295, 0.6744, 0.5838], ["Zn", 0.1585, 0.9499, 0.8305], ["O", 0.5172, 0.546, 0.7607], ["O", 0.8428, 0.2425, 0.6797], ["Zn", 0.0616, 0.2175, 0.7485], ["O", 0.2542, 0.5423, 0.7975], ["Zn", 0.6213, 0.7233, 0.849], ["Zn", 0.1507, 0.4989, 0.7623], ["O", 0.2324, 0.0006, 0.9155], ["O", 0.7567, 0.6519, 0.7262], ["Zn", 0.4852, 0.0003, 0.8998]]}, "structure_after_r2scan": {"lattice_angstrom": [[9.567, 5.524, 0.0], [-9.567, 5.524, 0.0], [0.0, 0.0, 51.249]], "sites_fractional": [["Ga", 0.9978, 0.4967, 0.5465], ["Ga", 0.1653, 0.8333, 0.5469], ["Ga", 0.0029, 0.0036, 0.5482], ["Ga", 0.1727, 0.3364, 0.5486], ["Ga", 0.3332, 0.667, 0.5463], ["Ga", 0.3344, 0.1682, 0.5488], ["Ga", 0.5008, 0.5047, 0.547], ["Ga", 0.6649, 0.8334, 0.5471], ["Ga", 0.4998, 0.9973, 0.5479], ["Ga", 0.6677, 0.332, 0.5481], ["Ga", 0.8328, 0.6684, 0.5469], ["Ga", 0.8338, 0.1654, 0.5467], ["N", 0.1656, 0.6659, 0.5348], ["N", 0.3341, 0.0016, 0.5355], ["N", 0.169, 0.1688, 0.5355], ["N", 0.3341, 0.5008, 0.5344], ["N", 0.5, 0.8331, 0.5342], ["N", 0.5013, 0.3361, 0.536], ["N", 0.6673, 0.6684, 0.5346], ["N", 0.8337, 0.9977, 0.5351], ["N", 0.6662, 0.1658, 0.5351], ["N", 0.8319, 0.5005, 0.5349], ["N", 0.9991, 0.8355, 0.535], ["N", 0.0034, 0.3322, 0.5351], ["Ga", 0.1666, 0.6667, 0.4968], ["Ga", 0.3338, 0.0007, 0.4973], ["Ga", 0.1671, 0.1672, 0.4973], ["Ga", 0.333, 0.4996, 0.4967], ["Ga", 0.5002, 0.8337, 0.4966], ["Ga", 0.5001, 0.3335, 0.4974], ["Ga", 0.6667, 0.667, 0.4967], ["Ga", 0.8336, 0.9994, 0.497], ["Ga", 0.6663, 0.1665, 0.497], ["Ga", 0.8328, 0.4999, 0.4969], ["Ga", 0.9998, 0.834, 0.4969], ["Ga", 0.0011, 0.3331, 0.497], ["N", 0.0, 0.5, 0.4843], ["N", 0.1667, 0.8333, 0.4843], ["N", 0.0, 0.0, 0.4843], ["N", 0.1667, 0.3333, 0.4843], ["N", 0.3333, 0.6667, 0.4843], ["N", 0.3333, 0.1667, 0.4843], ["N", 0.5, 0.5, 0.4843], ["N", 0.6667, 0.8333, 0.4843], ["N", 0.5, 0.0, 0.4843], ["N", 0.6667, 0.3333, 0.4843], ["N", 0.8333, 0.6667, 0.4843], ["N", 0.8333, 0.1667, 0.4843], ["Ga", 0.0, 0.5, 0.4461], ["Ga", 0.1667, 0.8333, 0.4461], ["Ga", 0.0, 0.0, 0.4461], ["Ga", 0.1667, 0.3333, 0.4461], ["Ga", 0.3333, 0.6667, 0.4461], ["Ga", 0.3333, 0.1667, 0.4461], ["Ga", 0.5, 0.5, 0.4461], ["Ga", 0.6667, 0.8333, 0.4461], ["Ga", 0.5, 0.0, 0.4461], ["Ga", 0.6667, 0.3333, 0.4461], ["Ga", 0.8333, 0.6667, 0.4461], ["Ga", 0.8333, 0.1667, 0.4461], ["N", 0.1667, 0.6667, 0.4336], ["N", 0.3333, 1.0, 0.4336], ["N", 0.1667, 0.1667, 0.4336], ["N", 0.3333, 0.5, 0.4336], ["N", 0.5, 0.8333, 0.4336], ["N", 0.5, 0.3333, 0.4336], ["N", 0.6667, 0.6667, 0.4336], ["N", 0.8333, 1.0, 0.4336], ["N", 0.6667, 0.1667, 0.4336], ["N", 0.8333, 0.5, 0.4336], ["N", 0.0, 0.8333, 0.4336], ["N", 1.0, 0.3333, 0.4336], ["Ga", 0.1667, 0.6667, 0.3954], ["Ga", 0.3333, 1.0, 0.3954], ["Ga", 0.1667, 0.1667, 0.3954], ["Ga", 0.3333, 0.5, 0.3954], ["Ga", 0.5, 0.8333, 0.3954], ["Ga", 0.5, 0.3333, 0.3954], ["Ga", 0.6667, 0.6667, 0.3954], ["Ga", 0.8333, 1.0, 0.3954], ["Ga", 0.6667, 0.1667, 0.3954], ["Ga", 0.8333, 0.5, 0.3954], ["Ga", 0.0, 0.8333, 0.3954], ["Ga", 1.0, 0.3333, 0.3954], ["N", 0.0, 0.5, 0.383], ["N", 0.1667, 0.8333, 0.383], ["N", 0.0, 0.0, 0.383], ["N", 0.1667, 0.3333, 0.383], ["N", 0.3333, 0.6667, 0.383], ["N", 0.3333, 0.1667, 0.383], ["N", 0.5, 0.5, 0.383], ["N", 0.6667, 0.8333, 0.383], ["N", 0.5, 0.0, 0.383], ["N", 0.6667, 0.3333, 0.383], ["N", 0.8333, 0.6667, 0.383], ["N", 0.8333, 0.1667, 0.383], ["Ga", 0.0, 0.5, 0.3448], ["Ga", 0.1667, 0.8333, 0.3448], ["Ga", 0.0, 0.0, 0.3448], ["Ga", 0.1667, 0.3333, 0.3448], ["Ga", 0.3333, 0.6667, 0.3448], ["Ga", 0.3333, 0.1667, 0.3448], ["Ga", 0.5, 0.5, 0.3448], ["Ga", 0.6667, 0.8333, 0.3448], ["Ga", 0.5, 0.0, 0.3448], ["Ga", 0.6667, 0.3333, 0.3448], ["Ga", 0.8333, 0.6667, 0.3448], ["Ga", 0.8333, 0.1667, 0.3448], ["N", 0.1667, 0.6667, 0.3323], ["N", 0.3333, 1.0, 0.3323], ["N", 0.1667, 0.1667, 0.3323], ["N", 0.3333, 0.5, 0.3323], ["N", 0.5, 0.8333, 0.3323], ["N", 0.5, 0.3333, 0.3323], ["N", 0.6667, 0.6667, 0.3323], ["N", 0.8333, 1.0, 0.3323], ["N", 0.6667, 0.1667, 0.3323], ["N", 0.8333, 0.5, 0.3323], ["N", 0.0, 0.8333, 0.3323], ["N", 1.0, 0.3333, 0.3323], ["H", 0.3333, 1.0, 0.3124], ["H", 0.1667, 0.1667, 0.3124], ["H", 0.3333, 0.5, 0.3124], ["H", 0.5, 0.8333, 0.3124], ["H", 0.6667, 0.6667, 0.3124], ["H", 0.6667, 0.1667, 0.3124], ["H", 0.8333, 0.5, 0.3124], ["H", 0.0, 0.8333, 0.3124], ["H", 1.0, 0.3333, 0.3124], ["Ga", 0.001, 0.5028, 0.0004], ["Ga", 0.1652, 0.8315, 0.9994], ["Ga", 0.0005, 0.9985, 0.0006], ["Ga", 0.1623, 0.334, 0.9983], ["Ga", 0.3359, 0.6678, 0.0004], ["Ga", 0.3341, 0.1676, 0.0001], ["Ga", 0.4947, 0.4962, 0.9987], ["Ga", 0.6672, 0.833, 0.0007], ["Ga", 0.4991, 0.9986, 0.0003], ["Ga", 0.6669, 0.3332, 0.0009], ["Ga", 0.8319, 0.6661, 0.9988], ["Ga", 0.8329, 0.1644, 0.0021], ["N", 0.1689, 0.6676, 0.0125], ["N", 0.3323, 0.9993, 0.0122], ["N", 0.1667, 0.1689, 0.0117], ["N", 0.3306, 0.4982, 0.012], ["N", 0.5017, 0.834, 0.013], ["N", 0.5001, 0.3331, 0.0126], ["N", 0.6634, 0.6641, 0.0114], ["N", 0.8337, 0.9974, 0.0133], ["N", 0.6653, 0.1653, 0.0129], ["N", 0.8334, 0.5007, 0.0126], ["N", 0.9979, 0.8312, 0.0126], ["N", 0.9993, 0.3347, 0.0126], ["Ga", 0.1671, 0.6671, 0.0505], ["Ga", 0.3329, 0.9998, 0.0504], ["Ga", 0.1668, 0.1676, 0.0502], ["Ga", 0.333, 0.4994, 0.0501], ["Ga", 0.5002, 0.8335, 0.0508], ["Ga", 0.5, 0.3335, 0.0505], ["Ga", 0.6662, 0.6659, 0.05], ["Ga", 0.8335, 0.9993, 0.0511], ["Ga", 0.6661, 0.1665, 0.0508], ["Ga", 0.8335, 0.5005, 0.0505], ["Ga", 0.9995, 0.8326, 0.0504], ["Ga", 0.0009, 0.3342, 0.0506], ["N", 0.0, 0.5, 0.0632], ["N", 0.1667, 0.8333, 0.0632], ["N", 0.0, 0.0, 0.0632], ["N", 0.1667, 0.3333, 0.0632], ["N", 0.3333, 0.6667, 0.0632], ["N", 0.3333, 0.1667, 0.0632], ["N", 0.5, 0.5, 0.0632], ["N", 0.6667, 0.8333, 0.0632], ["N", 0.5, 0.0, 0.0632], ["N", 0.6667, 0.3333, 0.0632], ["N", 0.8333, 0.6667, 0.0632], ["N", 0.8333, 0.1667, 0.0632], ["Ga", 0.0, 0.5, 0.1014], ["Ga", 0.1667, 0.8333, 0.1014], ["Ga", 0.0, 0.0, 0.1014], ["Ga", 0.1667, 0.3333, 0.1014], ["Ga", 0.3333, 0.6667, 0.1014], ["Ga", 0.3333, 0.1667, 0.1014], ["Ga", 0.5, 0.5, 0.1014], ["Ga", 0.6667, 0.8333, 0.1014], ["Ga", 0.5, 0.0, 0.1014], ["Ga", 0.6667, 0.3333, 0.1014], ["Ga", 0.8333, 0.6667, 0.1014], ["Ga", 0.8333, 0.1667, 0.1014], ["N", 0.1667, 0.6667, 0.1138], ["N", 0.3333, 1.0, 0.1138], ["N", 0.1667, 0.1667, 0.1138], ["N", 0.3333, 0.5, 0.1138], ["N", 0.5, 0.8333, 0.1138], ["N", 0.5, 0.3333, 0.1138], ["N", 0.6667, 0.6667, 0.1138], ["N", 0.8333, 1.0, 0.1138], ["N", 0.6667, 0.1667, 0.1138], ["N", 0.8333, 0.5, 0.1138], ["N", 0.0, 0.8333, 0.1138], ["N", 1.0, 0.3333, 0.1138], ["Ga", 0.1667, 0.6667, 0.152], ["Ga", 0.3333, 1.0, 0.152], ["Ga", 0.1667, 0.1667, 0.152], ["Ga", 0.3333, 0.5, 0.152], ["Ga", 0.5, 0.8333, 0.152], ["Ga", 0.5, 0.3333, 0.152], ["Ga", 0.6667, 0.6667, 0.152], ["Ga", 0.8333, 1.0, 0.152], ["Ga", 0.6667, 0.1667, 0.152], ["Ga", 0.8333, 0.5, 0.152], ["Ga", 0.0, 0.8333, 0.152], ["Ga", 1.0, 0.3333, 0.152], ["N", 0.0, 0.5, 0.1645], ["N", 0.1667, 0.8333, 0.1645], ["N", 0.0, 0.0, 0.1645], ["N", 0.1667, 0.3333, 0.1645], ["N", 0.3333, 0.6667, 0.1645], ["N", 0.3333, 0.1667, 0.1645], ["N", 0.5, 0.5, 0.1645], ["N", 0.6667, 0.8333, 0.1645], ["N", 0.5, 0.0, 0.1645], ["N", 0.6667, 0.3333, 0.1645], ["N", 0.8333, 0.6667, 0.1645], ["N", 0.8333, 0.1667, 0.1645], ["Ga", 0.0, 0.5, 0.2027], ["Ga", 0.1667, 0.8333, 0.2027], ["Ga", 0.0, 0.0, 0.2027], ["Ga", 0.1667, 0.3333, 0.2027], ["Ga", 0.3333, 0.6667, 0.2027], ["Ga", 0.3333, 0.1667, 0.2027], ["Ga", 0.5, 0.5, 0.2027], ["Ga", 0.6667, 0.8333, 0.2027], ["Ga", 0.5, 0.0, 0.2027], ["Ga", 0.6667, 0.3333, 0.2027], ["Ga", 0.8333, 0.6667, 0.2027], ["Ga", 0.8333, 0.1667, 0.2027], ["N", 0.1667, 0.6667, 0.2152], ["N", 0.3333, 1.0, 0.2152], ["N", 0.1667, 0.1667, 0.2152], ["N", 0.3333, 0.5, 0.2152], ["N", 0.5, 0.8333, 0.2152], ["N", 0.5, 0.3333, 0.2152], ["N", 0.6667, 0.6667, 0.2152], ["N", 0.8333, 1.0, 0.2152], ["N", 0.6667, 0.1667, 0.2152], ["N", 0.8333, 0.5, 0.2152], ["N", 0.0, 0.8333, 0.2152], ["N", 1.0, 0.3333, 0.2152], ["H", 0.3333, 1.0, 0.2351], ["H", 0.1667, 0.1667, 0.2351], ["H", 0.3333, 0.5, 0.2351], ["H", 0.5, 0.8333, 0.2351], ["H", 0.6667, 0.6667, 0.2351], ["H", 0.6667, 0.1667, 0.2351], ["H", 0.8333, 0.5, 0.2351], ["H", 0.0, 0.8333, 0.2351], ["H", 1.0, 0.3333, 0.2351], ["O", 0.2889, 0.0504, 0.8068], ["O", 0.0049, 0.5078, 0.9638], ["Zn", 0.3798, 0.3545, 0.7329], ["O", 0.7482, 0.7878, 0.8815], ["O", 0.669, 0.5866, 0.838], ["O", 0.07, 0.354, 0.8381], ["Zn", 0.8237, 0.5902, 0.8195], ["O", 0.2376, 0.0221, 0.6904], ["O", 0.3659, 0.8852, 0.7738], ["O", 0.5057, 0.531, 0.5838], ["O", 0.0018, 0.3206, 0.6232], ["Zn", 0.7948, 0.6583, 0.8992], ["Zn", 0.1578, 0.9942, 0.9495], ["O", 0.1834, 0.5609, 0.9113], ["O", 0.917, 0.322, 0.9198], ["Al", 0.8396, 0.0062, 0.9529], ["Zn", 0.0896, 0.3098, 0.8028], ["Al", 0.6894, 0.615, 0.7607], ["Zn", 0.3891, 0.3498, 0.6022], ["Zn", 0.8691, 0.5498, 0.712], ["Zn", 0.829, 0.0625, 0.6967], ["O", 0.7892, 0.9231, 0.6287], ["Zn", 0.1367, 0.1099, 0.6995], ["Zn", 0.9916, 0.6698, 0.9476], ["O", 0.9842, 0.4838, 0.5822], ["Zn", 0.6661, 0.1013, 0.6587], ["Zn", 0.7679, 0.2124, 0.8966], ["Zn", 0.7036, 0.2685, 0.7023], ["O", 0.4835, 0.4719, 0.9631], ["Zn", 0.838, 0.3222, 0.953], ["Zn", 0.4961, 0.1517, 0.9493], ["O", 0.2589, 0.5808, 0.7344], ["Zn", 0.8019, 0.8233, 0.8069], ["O", 0.3338, 0.1634, 0.9634], ["O", 0.2086, 0.2589, 0.9142], ["O", 0.9474, 0.9801, 0.6877], ["O", 0.2299, 0.7997, 0.8248], ["Al", 0.6871, 0.0266, 0.8147], ["O", 0.6478, 0.4911, 0.9117], ["O", 0.7554, 0.539, 0.7822], ["Zn", 0.6077, 0.1492, 0.8507], ["O", 0.4369, 0.5063, 0.708], ["O", 0.1934, 0.2549, 0.7779], ["Zn", 0.6122, 0.5424, 0.6963], ["O", 0.6718, 0.1487, 0.6238], ["O", 0.3429, 0.665, 0.5824], ["O", 0.5084, 0.9807, 0.8239], ["Zn", 0.8623, 0.7867, 0.7009], ["Zn", 0.6354, 0.7891, 0.6534], ["O", 0.4107, 0.6622, 0.8586], ["O", 0.6156, 0.1214, 0.7311], ["O", 0.5482, 0.4098, 0.6276], ["O", 0.4692, 0.6967, 0.6312], ["Al", 0.5049, 0.8386, 0.9517], ["Zn", 0.5853, 0.3287, 0.8932], ["O", 0.9804, 0.3095, 0.7714], ["Zn", 0.1877, 0.1091, 0.8947], ["O", 0.5739, 0.1774, 0.9144], ["O", 0.8763, 0.089, 0.7338], ["Zn", 0.4599, 0.6457, 0.736], ["O", 0.9881, 0.9984, 0.9643], ["O", 0.6714, 0.8638, 0.9638], ["O", 0.1047, 0.9682, 0.8675], ["Zn", 0.9081, 0.8696, 0.86], ["O", 0.5163, 0.0973, 0.6831], ["Zn", 0.5404, 0.9772, 0.7582], ["Zn", 0.7019, 0.9236, 0.8982], ["O", 0.837, 0.1558, 0.5823], ["O", 0.4977, 0.9807, 0.5838], ["Al", 0.3557, 0.9366, 0.8047], ["O", 0.0122, 0.0158, 0.585], ["Zn", 0.8039, 0.2139, 0.7507], ["Zn", 0.3593, 0.0174, 0.6592], ["O", 0.7063, 0.0401, 0.7805], ["Zn", 0.4167, 0.0936, 0.7181], ["Zn", 0.99, 0.6486, 0.5983], ["O", 0.5133, 0.8369, 0.9173], ["O", 0.7286, 0.693, 0.6701], ["O", 0.0286, 0.8682, 0.6297], ["O", 0.3663, 0.4016, 0.8248], ["O", 0.1519, 0.8257, 0.5826], ["O", 0.5259, 0.2583, 0.8593], ["Zn", 0.2366, 0.4653, 0.7024], ["Zn", 0.5172, 0.3975, 0.8398], ["O", 0.9422, 0.8095, 0.826], ["O", 0.3593, 0.686, 0.9643], ["O", 0.6489, 0.8203, 0.5838], ["Zn", 0.0634, 0.7188, 0.6445], ["Zn", 0.7503, 0.9274, 0.7534], ["O", 0.6448, 0.0422, 0.878], ["O", 0.647, 0.9337, 0.6779], ["Zn", 0.3812, 0.8165, 0.8483], ["Al", 0.4925, 0.6763, 0.5975], ["O", 0.8405, 0.1553, 0.9664], ["Zn", 0.3742, 0.4625, 0.79], ["Zn", 0.6797, 0.4988, 0.5998], ["Zn", 0.9944, 0.3522, 0.6594], ["O", 0.1931, 0.347, 0.5854], ["O", 0.8642, 0.0389, 0.9195], ["O", 0.7576, 0.7864, 0.7721], ["Zn", 0.3528, 0.6918, 0.8966], ["O", 0.1636, 0.3514, 0.9619], ["Zn", 0.5225, 0.93, 0.7051], ["Zn", 0.0127, 0.1863, 0.599], ["Zn", 0.2901, 0.1506, 0.7777], ["O", 0.0107, 0.7356, 0.7031], ["O", 0.0808, 0.6345, 0.7692], ["O", 0.6688, 0.3236, 0.9643], ["O", 0.7079, 0.4362, 0.6876], ["Al", 0.1873, 0.8421, 0.696], ["O", 0.9372, 0.5044, 0.8212], ["O", 0.372, 0.1889, 0.7439], ["O", 0.7128, 0.8942, 0.8288], ["Zn", 0.1772, 0.9941, 0.6036], ["Zn", 0.6832, 0.0008, 0.6027], ["Zn", 0.3193, 0.8339, 0.6012], ["Zn", 0.9988, 0.4991, 0.8982], ["Zn", 0.654, 0.4916, 0.9493], ["Zn", 0.7137, 0.5041, 0.6514], ["O", 0.3217, 0.874, 0.7184], ["Zn", 0.1471, 0.8358, 0.8947], ["Zn", 0.8537, 0.8445, 0.6012], ["O", 0.3439, 0.0093, 0.6233], ["O", 0.3177, 0.8445, 0.8816], ["O", 0.8446, 0.3979, 0.7335], ["Zn", 0.2432, 0.7512, 0.7479], ["O", 0.5673, 0.8414, 0.735], ["O", 0.1783, 0.2739, 0.7174], ["O", 0.8629, 0.3794, 0.872], ["Zn", 0.0367, 0.2437, 0.9247], ["Zn", 0.1869, 0.5318, 0.9483], ["O", 0.8219, 0.6491, 0.963], ["Zn", 0.3167, 0.3257, 0.9467], ["O", 0.8841, 0.5573, 0.6321], ["Zn", 0.885, 0.5027, 0.7656], ["Zn", 0.8317, 0.3126, 0.6041], ["Zn", 0.2896, 0.6561, 0.65], ["O", 0.1795, 0.6636, 0.6207], ["Zn", 0.1222, 0.6222, 0.8066], ["Zn", 0.5118, 0.1507, 0.6039], ["O", 0.2338, 0.7965, 0.6665], ["Zn", 0.2705, 0.492, 0.8397], ["O", 0.7734, 0.1958, 0.8288], ["O", 0.6685, 0.3278, 0.5844], ["O", 0.4976, 0.986, 0.964], ["O", 0.1741, 0.4923, 0.6706], ["Zn", 0.147, 0.4915, 0.6018], ["Zn", 0.9241, 0.9151, 0.6522], ["Al", 0.9117, 0.3593, 0.8403], ["O", 0.3389, 0.1738, 0.5852], ["O", 0.1465, 0.8272, 0.9641], ["O", 0.9748, 0.6724, 0.9072], ["O", 0.828, 0.6713, 0.5838], ["Zn", 0.1441, 0.9276, 0.8318], ["O", 0.4994, 0.5247, 0.7608], ["O", 0.8369, 0.23, 0.6807], ["Zn", 0.0603, 0.2136, 0.7486], ["O", 0.2393, 0.5311, 0.7981], ["Zn", 0.6061, 0.7121, 0.8506], ["Zn", 0.1367, 0.4881, 0.7625], ["O", 0.2393, 0.9995, 0.9161], ["O", 0.7466, 0.638, 0.7275], ["Zn", 0.469, 0.9923, 0.9005]]}, "definitions": "The barrier for holes is the channel's valence edge less the insulator's, and that for electrons is the insulator's conduction edge less the channel's. By our own rule, the glass's valence edge passes over one filled level for every 20 anions, which in oxides usually puts it 0.2 to 0.7 eV under the highest, and with nitrogen can put it further. Its conduction edge passes over up to as many empty levels that are spread over fewer than ten atoms.", "run_times": ["r²SCAN and HSE06 on the channel's crystal (4 atoms): 11 s on 16 vCPUs (Intel Xeon).", "melt, quench and vibrations of the glass with PET-MAD, 6 runs (131 atoms): 2,830 to 7,394 s each on 4 vCPUs (AMD EPYC).", "r²SCAN relaxation of the glass in the DFT code, 6 runs (131 atoms): 247 to 919 s each on 16 vCPUs (AMD EPYC).", "levels of the glass in the DFT code, once with HSE06 and twice with dielectric-dependent PBE0, 6 runs (131 atoms): 426 to 666 s each on 16 vCPUs (AMD EPYC).", "melt and quench of the insulator on the channel with PET-MAD, 10 runs (331 atoms): 1,377 to 3,104 s each on 16 vCPUs (AMD EPYC).", "r²SCAN relaxation of the stack in the DFT code, 10 runs (421 atoms): 459 to 1,028 s each on 16 vCPUs (AMD EPYC, Intel Xeon)."]}